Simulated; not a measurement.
{"formula": "K3Na(NO3)2", "space_group": "P-3m1", "property": "effective masses", "method": {"name": "r²SCAN without spin–orbit coupling or phonons, as the bare bands' conductivity masses, averaged over each edge's carriers at 300 K", "program": "The DFT code and BoltzTraP2 26.3.1"}, "notes": ["A carrier's mass is the harmonic mean over directions.", "The distance to the next band is the least at one k-point, among the states within 0.1 eV of the edge.", "The moments are held in their order, which a real crystal may have lost at 300 K. Another order, even of nearly the same energy, can halve or double a heavy mass.", "The remaining notes are on the crystal's structure and ground state.", "r²SCAN can choose the wrong magnetic order, or give one to a crystal that really has none."], "caution": "Some of these results are doubtful; see the notes after them.", "values": {"electron_mass_mₑ": 9.4, "electron_masses_by_direction_mₑ": {"in the ab plane": 12, "along c": 6.5}, "electron_density_of_states_mass_mₑ": 7.1, "effective_density_of_conduction_states_at_300_K_per_cm3": 4.8e+20, "conduction_bottom_at": "Γ", "distance_to_the_next_conduction_band_of_its_spin_eV": 1.55, "hole_mass_mₑ": 13, "hole_masses_by_direction_mₑ": {"in the ab plane": 9.5, "along c": 44}, "hole_density_of_states_mass_mₑ": 15, "effective_density_of_valence_states_at_300_K_per_cm3": 1.5e+21, "valence_top_at": "H", "distance_to_the_next_valence_band_of_its_spin_eV": 1.79}, "structure": {"cell": {"a": 5.538, "c": 6.845}, "sites": [["K", "1a", 0, 0, 0], ["K", "2d", "1/3", "2/3", 0.3295], ["Na", "1b", 0, 0, 0.5], ["N", "2d", "1/3", "2/3", 0.7553], ["O", "6i", 0.1974, 0.8026, 0.7141]], "relaxed_in": "r²SCAN", "starting_structure": "a calculated one from the Alexandria database"}, "ground_state": {"method": "r²SCAN", "program": "dft", "energy_above_hull_meV_per_atom": 44, "magnetic_order": "antiferromagnetic"}, "notes_on_the_results": {"notes": ["The gap of these bands, 1.74 eV, is well under HSE06's, 3.01, so their edges may be other states than the real ones, or have other shapes.", "The remaining notes are on the crystal's structure and ground state.", "Where a spin is spread over several atoms, as here, the gap in r²SCAN was typically about half of HSE06's in our tests."], "on_the_method": {"known_error": "We have no test on magnets or on bands as narrow as its electrons' and holes', whose masses depend strongly on the functional, and whose real carriers often hop as small polarons."}}, "run_times": {"this_property": ["r²SCAN single point with band energies, 4 runs (12 atoms, 288 k-points, spin-polarised): from 9 s (bands at 38 k-points) to 96 s (bands at 320 k-points) on 16 vCPUs (Intel Xeon), summing to 3.0 min.", "BoltzTraP2, band interpolation and Boltzmann transport (12 atoms, 4 bands, 179 irreducible k-points): 4 s on 4 vCPUs (AMD EPYC).", "Together these used 49 vCPU-minutes."]}}